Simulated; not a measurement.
{"formula": "Tl2CdBr4", "space_group": "Pbam", "property": "refractive index and optical absorption", "method": {"name": "r²SCAN+rVV10 by independent particles, moved to HSE06's gap, without excitons, local fields, phonons or spin–orbit coupling", "program": "dft", "known_error": "In our tests on 54 crystals with direct gaps over 1.2 eV, it missed the refractive index measured below the gap by 3% on average, while Abbe numbers were about a quarter too high, and absorption near the edge was often only half the measured."}, "notes": ["If p, d or f levels of Tl form a band edge, spin–orbit coupling mixes them, which can shrink the spread between polarisations.", "The onsets share the error of HSE06's gap. In our tests on ten halides of Tl or Pb, HSE06 without spin–orbit coupling missed the measured gap by 0.3 eV on average, either way.", "In our tests on five halides of Tl or Pb, HSE06's gap with the coupling was 0.4 to 1.0 eV narrower than the measured one.", "Coordinates of k are in the reciprocal axes of the conventional cell.", "The remaining notes are on the crystal's structure and ground state.", "Without spin–orbit coupling, the gap in r²SCAN+rVV10 of a halide of Tl or Pb is typically about 10% too narrow.", "With spin–orbit coupling a gap in r²SCAN+rVV10 is usually too narrow, so it needn't be nearer the real one than the gap without."], "caution": "Some of these results are doubtful; see the notes after them.", "values": {"refractive_index_at_long_wavelengths": 2.12, "electronic_permittivity": 4.52, "refractive_index_at_589_nm": 2.21, "refractive_index_at_589_nm_by_polarisation": {"along a": 2.27, "along b": 2.18, "along c": 2.19}, "birefringence_at_long_wavelengths": 0.073, "birefringence_at_589_nm": 0.088, "abbe_number": 17, "onset_of_direct_absorption_at_1_per_μm_eV": 3.72, "onset_above_band_gap_eV": 0.2, "onset_of_direct_absorption_at_10_per_μm_eV": 4.34, "direct_absorption_at_589_nm_per_μm": 0, "efficiency_of_an_ideal_solar_cell_0.5_μm_thick_by_direct_absorption_percent": 0.4}, "structure": {"cell": {"a": 8.584, "b": 12.452, "c": 4.214}, "sites": [["Tl", "4g", 0.0811, 0.3291, 0], ["Cd", "2b", 0, 0, 0.5], ["Br", "4g", 0.199, 0.0672, 0], ["Br", "4h", 0.135, 0.8031, 0.5]], "relaxed_in": "r²SCAN+rVV10", "starting_structure": "a calculated one, made by putting other elements into a structure from the Materials Project or the Crystallography Open Database and relaxing it with the learned potential PET-OMat"}, "ground_state": {"method": "r²SCAN+rVV10", "program": "dft", "energy_above_hull_meV_per_atom": 25, "magnetic_order": "none"}, "notes_on_the_results": {"notes": ["Every transition is moved up by 0.51 eV, which makes the least direct gap 3.70 eV, as in HSE06. The band gap in HSE06 is 3.52 eV, and without phonons nothing is absorbed between the two.", "The transition across r²SCAN+rVV10's least direct gap, at the zone-boundary point k = (0, 0, 0.5), is allowed: its Kane energy 2|p|²/m is 1.66 eV, as a mean over polarisations (0.00 along a, 0.00 along b and 5.0 along c).", "Some polarisation reaches 1 per μm at 3.70 eV, and at 4.19 eV all of them do, a spread of 0.49 eV. By axis, it is first reached at 4.04 eV along a, 4.19 eV along b and 3.70 eV along c.", "Up to 11 eV, the mean ε₂, smoothed by 0.1 eV, has peaks of 8.1 at 5.9 eV and 4.0 at 9.6 eV.", "Spin–orbit coupling, which is left out, narrows the least direct gap by 0.27 eV, and may move the onsets by as much."]}, "run_times": {"this_property": ["HSE06 single point with band energies (14 atoms, 20 k-points, bands at 6 k-points): 20 s on 16 vCPUs (AMD EPYC).", "r²SCAN+rVV10 single point with independent-particle optics (14 atoms, 40 k-points, 20-point k-mesh for the optics, 152 bands, k·p interpolation between the k-points): 2.4 min on 4 vCPUs (Intel Xeon).", "r²SCAN+rVV10 single point with independent-particle optics (14 atoms, 40 k-points, 1 k-point for the optics, 33 empty bands): 45 s on 4 vCPUs (Intel Xeon).", "Together these used 18 vCPU-minutes."]}}